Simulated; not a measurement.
{"formula": "Sc6N2S", "space_group": "C2/m", "property": "magnetic ground state among collinear orders", "method": {"name": "r²SCAN", "program": "dft", "known_error": "On metals with no moment on V to Ni or in an f shell in our tests, it told rightly whether a magnet has a net moment or is an antiferromagnet in 4 of 7, gave moments to 7 of 18 that have no magnetic order, and made weak magnets' moments several times too large. Its competing phases and elements may have used any of our builds. Put on one zero, their energies agreed within 0.13 meV per atom in nine of ten, but about one magnetic run in fifty ended in another state."}, "notes": ["The moments are spins alone, and a site's is that within a sphere whose radius is about 0.4 of its atom's shortest bond.", "A label such as Sc1 counts that element's sites, in the structure's order."], "caution": "Some of these results are doubtful; see the notes after them.", "values": {"magnetic_order": "antiferromagnetic", "kind_of_order_is_decided_in_this_method": true, "net_moment_μB_per_formula_unit": 0.0, "site_moments_μB": {"Sc1": [0.11, -0.11], "Sc2": [0.07, -0.07], "Sc3": [0.07, -0.07]}, "list_of_orders": [{"order": "weak moments", "energy_meV_per_magnetic_atom": -5.5}, {"order": "the ground state's order", "energy_meV_per_magnetic_atom": -5.5}, {"order": "parallel spins", "energy_meV_per_magnetic_atom": 0}, {"order": "no moments", "energy_meV_per_magnetic_atom": 0.7}]}, "structure": {"cell": {"a": 14.346, "b": 3.333, "c": 6.804, "beta": 102.25}, "sites": [["Sc", "4i", 0.1712, 0, 0.5658], ["Sc", "4i", 0.1767, 0, 0.1185], ["Sc", "4i", 0.4883, 0, 0.7268], ["N", "4i", 0.329, 0, 0.6601], ["S", "2a", 0, 0, 0]], "relaxed_in": "r²SCAN", "starting_structure": "a calculated one from the Alexandria database"}, "ground_state": {"method": "r²SCAN", "program": "dft", "energy_above_hull_meV_per_atom": 101}, "notes_on_the_results": {"notes": ["By their coarse meshes of k-points, the list's energies can be several meV off.", "Spins are opposed in all of the Sc1–Sc2 pairs at 3.06 Å and in all of the Sc1–Sc1 pairs at 3.09 Å. The spins form alternating (111) layers, 1.5 Å apart. The pairs that N or S bridges at over 140° are Sc–N–Sc at 4.45 Å (175°) and 4.53 Å (178°), all opposed; and Sc–S–Sc at 4.95 Å (180°) and 4.98 Å (180°), all opposed. Only some starts reach its moments, and DFT often gives such a metal moments that the real one lacks, so this one's may not be real.", "This is the lowest state found from seven collinear starts. The list's distances and energies, per Sc, are from rougher runs with fewer k-points, on the structure relaxed from parallel spins. With the two compared states relaxed and with the full k-points, this state lies 6.8 meV per Sc below parallel spins."]}}